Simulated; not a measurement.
{"series": "The resistance of grain boundaries in HfN (rock salt): symmetric tilt about [-111]", "what_changes": "the tilt angle, which is 0° on (110). A member keeps its usual name, which may be another description of the same boundary.", "about": "These values are gathered from the members' own records, and the series may have further members that aren't given here. A pair of members is compared in the methods that have both. The methods disagree on it if two put it in opposite orders, each by more than any stated margin, and it's otherwise too close to tell if one is within that margin. Signs are counted likewise. A percentage is null where the mean size is within the margin. Agreement between methods doesn't show that they're right.", "quantities": [{"quantity": "the specific resistance at 300 K, in fΩ m²", "methods_and_checks": ["Landauer transmission from plane-wave DFT, in r²SCAN, PBEsol, LAK (the meta-GGA of Lebeda, Aschebrock and Kümmel) and PBEsol+SOC (with spin–orbit coupling), across one flat, ordered boundary that r²SCAN relaxed from potentials' proposals. The resistance leaves out the perfect crystals' ballistic one. We found no usable measurement of the resistance of a boundary or fault in such a compound. On elemental metals' clean boundaries this method missed its lab check, as in earlier studies, since real polycrystals resisted up to several times as much."], "members": [{"member": "Σ7 (321)[-111] symmetric tilt boundary, at 38.2°", "note": "In the transmission's longer slab r²SCAN leaves a force of 0.10 eV/Å on a relaxed atom.", "r²SCAN": 1.61, "PBEsol": 1.51, "LAK": 1.66, "PBEsol+SOC": 1.51}, {"member": "Σ3 (112)[1-10] symmetric tilt boundary, at 60.0°", "r²SCAN": 2.2, "PBEsol": 2.13, "LAK": 2.21, "PBEsol+SOC": 2.13}], "agreement": {"margin": 0.02, "all methods": {"on_each_member's_sign": {"agree": 2, "disagree": 0}, "on_each_pair's_order": {"agree": 1, "disagree": 0}}, "PBEsol against r²SCAN": {"on_each_member's_sign": {"agree": 2, "disagree": 0}, "on_each_pair's_order": {"agree": 1, "disagree": 0}, "mean_difference": -0.085, "mean_absolute_difference_as_percent_of_the_mean_size": 4.5, "mean_absolute_difference_in_changes_between_members_as_percent_of_their_mean_size": 5.1}, "LAK against r²SCAN": {"on_each_member's_sign": {"agree": 2, "disagree": 0}, "on_each_pair's_order": {"agree": 1, "disagree": 0}, "mean_difference": 0.03, "mean_absolute_difference_as_percent_of_the_mean_size": 1.6, "mean_absolute_difference_in_changes_between_members_as_percent_of_their_mean_size": 6.8}, "PBEsol+SOC against r²SCAN": {"on_each_member's_sign": {"agree": 2, "disagree": 0}, "on_each_pair's_order": {"agree": 1, "disagree": 0}, "mean_difference": -0.085, "mean_absolute_difference_as_percent_of_the_mean_size": 4.5, "mean_absolute_difference_in_changes_between_members_as_percent_of_their_mean_size": 5.1}}}]}